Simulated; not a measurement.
{"formula": "Na2Mg(SO4)2·16H2O", "space_group": "P-1", "property": "electric field gradients and quadrupole couplings", "method": {"name": "r²SCAN+rVV10", "program": "dft", "known_error": "In our tests on 74 crystals, 83 quadrupole couplings of various elements lay typically 10% from the measured ones, and within 25% four times in five, though small ones can be far off."}, "notes": ["The gradients are for atoms at rest. Vzz is the tensor's principal value of largest size. A coupling is the size of eQVzz/h, for the isotope's tabulated quadrupole moment Q (Stone, IAEA, INDC(NDS)-0833, 2021). A site's number counts its element's sites in the structure's order.", "Our tests had no ²H. Where water or a CH₃, NH₃ or NH₄ group turns, a measured coupling is an average, and can be far smaller.", "The remaining notes are on the crystal's structure and ground state.", "The gap in r²SCAN+rVV10 is typically 20 to 30% too narrow, by our tests."], "caution": "Some of these results are doubtful; see the notes after them.", "structure": {"cell": {"a": 6.492, "b": 6.547, "c": 14.309, "alpha": 87.62, "beta": 79.43, "gamma": 65.73}, "sites": [["Na", "2i", 0.2503, 0.9476, 0.5494], ["Mg", "1a", 0, 0, 0], ["H", "2i", 0.0825, 0.9651, 0.8065], ["H", "2i", 0.144, 0.0712, 0.1662], ["H", "2i", 0.1736, 0.1979, 0.7229], ["H", "2i", 0.1841, 0.576, 0.667], ["H", "2i", 0.2055, 0.762, 0.3691], ["H", "2i", 0.1846, 0.5485, 0.9694], ["H", "2i", 0.1993, 0.5959, 0.0732], ["H", "2i", 0.2033, 0.997, 0.3492], ["H", "2i", 0.214, 0.422, 0.8344], ["H", "2i", 0.3223, 0.3722, 0.5401], ["H", "2i", 0.2878, 0.3315, 0.4399], ["H", "2i", 0.356, 0.0964, 0.9204], ["H", "2i", 0.4052, 0.9926, 0.7275], ["H", "2i", 0.4303, 0.5674, 0.642], ["H", "2i", 0.443, 0.8333, 0.9148], ["H", "2i", 0.4486, 0.4203, 0.85], ["S", "2i", 0.2387, 0.3927, 0.2449], ["O", "2i", 0.0116, 0.4883, 0.7543], ["O", "2i", 0.0253, 0.0533, 0.1394], ["O", "2i", 0.1179, 0.6632, 0.0213], ["O", "2i", 0.1603, 0.9086, 0.3992], ["O", "2i", 0.2538, 0.0359, 0.7109], ["O", "2i", 0.296, 0.5911, 0.6144], ["O", "2i", 0.3003, 0.1484, 0.2512], ["O", "2i", 0.2961, 0.4754, 0.3271], ["O", "2i", 0.3267, 0.9697, 0.9481], ["O", "2i", 0.3318, 0.254, 0.4972], ["O", "2i", 0.3346, 0.3594, 0.8723], ["O", "2i", 0.3688, 0.4343, 0.1552]], "relaxed_in": "r²SCAN+rVV10", "starting_structure": "a measured one from the Crystallography Open Database"}, "values": {"sites": {"Na": {"Vzz_1e21_V_per_m2": -0.42, "asymmetry": 0.78, "Vzz_axis": "at 29° to its shortest bond (to O)", "isotope": "23Na", "quadrupole_coupling_size_MHz": 1.05, "highest_NQR_line_MHz": 0.577}, "Mg": {"Vzz_1e21_V_per_m2": 0.81, "asymmetry": 0.13, "isotope": "25Mg", "quadrupole_coupling_size_MHz": 3.91, "highest_NQR_line_MHz": 1.17}, "H1": {"Vzz_1e21_V_per_m2": 3.27, "asymmetry": 0.14, "isotope": "2H", "quadrupole_coupling_size_MHz": 0.226, "highest_NQR_line_MHz": 0.177}, "H2": {"Vzz_1e21_V_per_m2": 3.86, "asymmetry": 0.12, "isotope": "2H", "quadrupole_coupling_size_MHz": 0.267, "highest_NQR_line_MHz": 0.208}, "H3": {"Vzz_1e21_V_per_m2": 3.58, "asymmetry": 0.12, "isotope": "2H", "quadrupole_coupling_size_MHz": 0.247, "highest_NQR_line_MHz": 0.193}, "H4": {"Vzz_1e21_V_per_m2": 3.52, "asymmetry": 0.13, "isotope": "2H", "quadrupole_coupling_size_MHz": 0.243, "highest_NQR_line_MHz": 0.19}, "H5": {"Vzz_1e21_V_per_m2": 3.68, "asymmetry": 0.12, "isotope": "2H", "quadrupole_coupling_size_MHz": 0.255, "highest_NQR_line_MHz": 0.198}, "H6": {"Vzz_1e21_V_per_m2": 3.33, "asymmetry": 0.14, "isotope": "2H", "quadrupole_coupling_size_MHz": 0.23, "highest_NQR_line_MHz": 0.18}, "H7": {"Vzz_1e21_V_per_m2": 3.63, "asymmetry": 0.12, "isotope": "2H", "quadrupole_coupling_size_MHz": 0.251, "highest_NQR_line_MHz": 0.196}, "H8": {"Vzz_1e21_V_per_m2": 3.73, "asymmetry": 0.12, "isotope": "2H", "quadrupole_coupling_size_MHz": 0.258, "highest_NQR_line_MHz": 0.201}, "H9": {"Vzz_1e21_V_per_m2": 3.69, "asymmetry": 0.1, "isotope": "2H", "quadrupole_coupling_size_MHz": 0.255, "highest_NQR_line_MHz": 0.198}, "H10": {"Vzz_1e21_V_per_m2": 3.31, "asymmetry": 0.12, "isotope": "2H", "quadrupole_coupling_size_MHz": 0.229, "highest_NQR_line_MHz": 0.179}, "H11": {"Vzz_1e21_V_per_m2": 3.8, "asymmetry": 0.12, "isotope": "2H", "quadrupole_coupling_size_MHz": 0.262, "highest_NQR_line_MHz": 0.204}, "H12": {"Vzz_1e21_V_per_m2": 3.49, "asymmetry": 0.13, "isotope": "2H", "quadrupole_coupling_size_MHz": 0.241, "highest_NQR_line_MHz": 0.189}, "H13": {"Vzz_1e21_V_per_m2": 3.59, "asymmetry": 0.12, "isotope": "2H", "quadrupole_coupling_size_MHz": 0.248, "highest_NQR_line_MHz": 0.193}, "H14": {"Vzz_1e21_V_per_m2": 3.66, "asymmetry": 0.12, "isotope": "2H", "quadrupole_coupling_size_MHz": 0.253, "highest_NQR_line_MHz": 0.197}, "H15": {"Vzz_1e21_V_per_m2": 3.79, "asymmetry": 0.13, "isotope": "2H", "quadrupole_coupling_size_MHz": 0.262, "highest_NQR_line_MHz": 0.205}, "H16": {"Vzz_1e21_V_per_m2": 3.59, "asymmetry": 0.11, "isotope": "2H", "quadrupole_coupling_size_MHz": 0.248, "highest_NQR_line_MHz": 0.193}, "S": {"Vzz_1e21_V_per_m2": 0.3, "asymmetry": 0.94, "isotope": "33S", "quadrupole_coupling_size_MHz": 0.505, "highest_NQR_line_MHz": 0.287}, "O1": {"Vzz_1e21_V_per_m2": 13.6, "asymmetry": 0.05, "isotope": "17O", "quadrupole_coupling_size_MHz": 8.43, "highest_NQR_line_MHz": 2.53}, "O2": {"Vzz_1e21_V_per_m2": -14.3, "asymmetry": 0.74, "isotope": "17O", "quadrupole_coupling_size_MHz": 8.83, "highest_NQR_line_MHz": 2.44}, "O3": {"Vzz_1e21_V_per_m2": -13.7, "asymmetry": 0.74, "isotope": "17O", "quadrupole_coupling_size_MHz": 8.46, "highest_NQR_line_MHz": 2.34}, "O4": {"Vzz_1e21_V_per_m2": -13.8, "asymmetry": 0.83, "isotope": "17O", "quadrupole_coupling_size_MHz": 8.57, "highest_NQR_line_MHz": 2.33}, "O5": {"Vzz_1e21_V_per_m2": -12.7, "asymmetry": 0.9, "isotope": "17O", "quadrupole_coupling_size_MHz": 7.86, "highest_NQR_line_MHz": 2.11}, "O6": {"Vzz_1e21_V_per_m2": -13.2, "asymmetry": 0.83, "isotope": "17O", "quadrupole_coupling_size_MHz": 8.15, "highest_NQR_line_MHz": 2.22}, "O7": {"Vzz_1e21_V_per_m2": 13.3, "asymmetry": 0.06, "isotope": "17O", "quadrupole_coupling_size_MHz": 8.26, "highest_NQR_line_MHz": 2.48}, "O8": {"Vzz_1e21_V_per_m2": 13.5, "asymmetry": 0.04, "isotope": "17O", "quadrupole_coupling_size_MHz": 8.35, "highest_NQR_line_MHz": 2.51}, "O9": {"Vzz_1e21_V_per_m2": -14.3, "asymmetry": 0.75, "isotope": "17O", "quadrupole_coupling_size_MHz": 8.88, "highest_NQR_line_MHz": 2.45}, "O10": {"Vzz_1e21_V_per_m2": -13.2, "asymmetry": 0.86, "isotope": "17O", "quadrupole_coupling_size_MHz": 8.17, "highest_NQR_line_MHz": 2.21}, "O11": {"Vzz_1e21_V_per_m2": -12.9, "asymmetry": 0.87, "isotope": "17O", "quadrupole_coupling_size_MHz": 8.0, "highest_NQR_line_MHz": 2.16}, "O12": {"Vzz_1e21_V_per_m2": 13.3, "asymmetry": 0.0, "isotope": "17O", "quadrupole_coupling_size_MHz": 8.21, "highest_NQR_line_MHz": 2.46}}}, "ground_state": {"method": "r²SCAN+rVV10", "program": "dft", "energy_above_hull_meV_per_atom": 3, "magnetic_order": "none"}, "notes_on_the_results": {"notes": ["Where the asymmetry is near 1, Vzz's sign and axis say little."]}, "run_times": {"this_property": ["r²SCAN+rVV10 single point with electric field gradients (61 atoms, 72 k-points): 24 s on 16 vCPUs (AMD EPYC)."]}}